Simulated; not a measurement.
{"formula": "Sc3AsOS", "space_group": "P2_1/m", "property": "Bader charges", "method": {"name": "r²SCAN, with Bader's analysis of the density", "program": "our DFT code", "known_error": "In our tests on over 100 crystals, our DFT code's and VASP's mean charges of an element differed by 0.01 e in the median, and by about 0.3 e at most, in perchlorates, where our DFT code's match a calculation with all the electrons."}, "notes": ["Sites are numbered by element in the order of the structure's list, and are given only where an element's atoms differ by 0.05 e or more.", "A Bader charge is not an oxidation state: in a salt it's usually smaller, and in an alloy it also counts how the atoms share the space.", "Our own script averages the atoms' charges, and gives any maximum of the density on a bond between two like atoms of a non-metal or metalloid to those atoms.", "Electrons between the atoms, as in an electride, count as an atom's unless the density has a maximum there."], "values": {"mean_charges_e": {"Sc": 1.67, "As": -2.03, "O": -1.38, "S": -1.59}, "charges_of_unlike_sites_e": {"Sc1": 1.55, "Sc2": 1.79, "Sc3": 1.66}, "mean_basin_volumes_Å3": {"Sc": 12.4, "As": 33.4, "O": 12.4, "S": 27.0}}, "structure": {"cell": {"a": 7.613, "b": 3.671, "c": 7.98, "beta": 99.48}, "sites": [["Sc", "2e", 0.0947, 0.25, 0.3397], ["Sc", "2e", 0.3291, 0.25, 0.995], ["Sc", "2e", 0.6033, 0.25, 0.3567], ["As", "2e", 0.6653, 0.25, 0.7097], ["O", "2e", 0.6, 0.25, 0.0915], ["S", "2e", 0.1498, 0.25, 0.6669]], "relaxed_in": "r²SCAN", "starting_structure": "a calculated one from the Alexandria database"}, "ground_state": {"method": "r²SCAN", "program": "our DFT code", "energy_above_hull_meV_per_atom": 102, "magnetic_order": "none"}, "run_times": {"this_property": ["Our DFT code, r²SCAN single point with Bader charges (12 atoms, 400 k-points): 29 s on 16 vCPUs (AMD EPYC)."]}}